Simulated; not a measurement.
{"formula": "Tl6SCl4", "space_group": "P4/mnc", "property": "surface energy and band edges", "of": {"face": "(0 0 1)", "termination": "half a plane of Cl, with Tl at 0.52 Å beneath it as cut"}, "method": {"name": "r²SCAN+rVV10 on a slab, with HSE06 for the band edges that are marked so", "program": "dft", "known_error": "In our tests on ten faces, ionisation energies were on average 0.4 eV off in HSE06 and 0.8 in r²SCAN, and up to 1.1 and 1.7 too low (MgO), and seven faces' affinities 0.3 and 0.4 eV off on average, and up to 0.9 and 1.2; the surface energy is untested."}, "notes": ["The cut leaves half of one plane on each side, and a face that ends in a whole plane can have very different values.", "The cut breaks 23.2 Tl–Cl (3.15 to 3.63 Å) and 2.9 Tl–S (2.81 Å) bonds per nm², for the two new faces together.", "The slab is bare and stoichiometric. A learned potential (PET-OMat) chose its cut and starting positions, from which r²SCAN+rVV10 relaxed it, with its middle held. A reconstruction may have been missed.", "The remaining notes are on the crystal's structure and ground state.", "Without spin–orbit coupling, the gap in r²SCAN+rVV10 of a halide of Tl or Pb is typically about 10% too narrow.", "With spin–orbit coupling a gap in r²SCAN+rVV10 is usually too narrow, so it needn't be nearer the real one than the gap without."], "structure": {"cell": {"a": 8.311, "c": 9.167}, "sites": [["Tl", "4e", 0, 0, 0.3069], ["Tl", "8h", 0.1223, 0.328, 0], ["S", "2a", 0, 0, 0], ["Cl", "8g", 0.1635, 0.6635, 0.25]], "relaxed_in": "r²SCAN+rVV10", "starting_structure": "a calculated one from the Materials Project", "slab": {"atoms": 66, "thickness_A": 27.5, "surface_cell": {"a": 8.31, "b": 8.31, "gamma": 90.0}}}, "values": {"surface_energy_J_per_m2": 0.41, "ionisation_energy_eV": 5.34, "electron_affinity_eV": 3.56, "ionisation_energy_hse06_eV": 5.46, "electron_affinity_hse06_eV": 3.38, "gap_at_face_eV": 1.77, "tensile_surface_stress_averaged_over_directions_N_per_m": -0.2, "outer_atoms_move_out_from_slab_middle_A": {"Cl": {"least": -0.5, "greatest": -0.38}}}, "ground_state": {"method": "r²SCAN+rVV10", "program": "dft", "energy_above_hull_meV_per_atom": 0, "magnetic_order": "none"}, "notes_on_the_results": {"notes": ["The values leave out spin–orbit coupling, which takes the crystal's gap from 1.77 to 1.56 eV, and can move both band edges."]}, "run_times": {"this_property": ["The learned potential PET-OMat, first guess at the structure, which DFT may not use (22 atoms): 9 s on 4 vCPUs (AMD EPYC).", "The learned potential PET-OMat, screening and relaxations of candidate slabs, 3 runs (at most 128 atoms): from 49 s (1 face) to 7.6 min (13 faces) on 16 vCPUs (AMD EPYC), summing to 9.9 min.", "r²SCAN+rVV10 relaxation in a fixed cell, 8 runs (cell with vacuum): from 29 s (44 atoms, 4 k-points, 6 steps) to 67 s (44 atoms, 4 k-points, 11 steps) on 16 vCPUs (AMD EPYC), summing to 6.2 min.", "r²SCAN+rVV10 single point, 12 runs: from 10 s (44 atoms, 18 k-points) to 3.0 min (132 atoms, 6 k-points, cell with vacuum) on 16 vCPUs (AMD EPYC), summing to 7.7 min.", "r²SCAN+rVV10 single point, 3 runs: from 8 s (22 atoms, 3×3×3 k-mesh) to 23 s (44 atoms, 2 k-points, cell with vacuum) on 4 vCPUs (AMD EPYC), summing to 41 s.", "r²SCAN+rVV10 single point with band energies, 4 runs (cell with vacuum): from 74 s (66 atoms, 6 k-points, bands at 14 k-points) to 3.5 min (132 atoms, 6 k-points, bands at 10 k-points) on 16 vCPUs (AMD EPYC), summing to 7.6 min.", "r²SCAN+rVV10 single point with band energies (22 atoms, 3×3×3 k-mesh, bands at 1 k-point): 13 s on 4 vCPUs (AMD EPYC).", "HSE06 single point, 5 runs: from 24 s (22 atoms, 3×3×3 k-mesh) to 3.6 min (88 atoms, 2 k-points, cell with vacuum) on 16 vCPUs (AMD EPYC), summing to 8.6 min.", "Together these used 11 vCPU-hours.", "These runs were for 4 cuts of its faces together."]}}